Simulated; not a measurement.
{"film": "amorphous Ga₂O₃", "guest": "Cs", "charge": "+1", "method": "Plane-wave PAW DFT in our DFT code, at Γ, in fixed periodic cells with one added atom of the guest. Many starts were proposed by a learned potential, and r²SCAN found every structure here, with a cutoff of 330 eV, coarse grids and a held total spin. Energies are single points at those structures, with a free spin and the program's search for lower electronic states, in r²SCAN, r²SCAN+rVV10 and PBEsol at 570 eV, and in HSE06 and DD-PBE0 at 510 eV. (The cutoffs are smooth, and the program's warnings quote their upper ends, 10% higher.) Another method may prefer another site, spin or path than r²SCAN's. DD-PBE0 is PBE0 with 1/ε∞ of exact exchange, here 0.29. A full shell with a wide gap was tested for a magnetic state only in r²SCAN. There is no spin–orbit coupling, and no thermal or zero-point term. A cell's highest filled and lowest empty Kohn–Sham levels are given where they lie at the guest, shifted for its images, which can put them outside the gap.", "cells": "The film is modelled by 6 periodic cells, with no surface, which were chosen from 8 for a low energy and a wide gap. First the learned potential PET-MAD-S 1.6 quenched them from the melt at a median rate of about 50 K/ps, with springs to keep hot anions from pairing. r²SCAN, in an earlier build of our DFT code, then aged each by keeping whichever of over 100 local disturbances lowered it, and r²SCAN+rVV10 relaxed it to zero stress. This record uses 2 of them.", "check_against_measurements": "This film and charge haven't been checked. In the method's main check, which it missed, singly charged ions' barriers in SiO₂ and As₂Se₃ were about a quarter too low. Six looser comparisons were from 56% too low to 31% too high, and four disputed or doubtful measurements were missed by factors of 2 to 9.", "known_errors": "Cells' barriers scatter by a median 21% of their mean. A missed chain leaves a barrier too high, and a missed site too low. Searched twice as hard from another seed, 11 barriers under 2.8 eV moved by a mean of 7% (37% at worst). Higher ones are usually too high: 11 moved by a mean of 12% (39% at worst), mostly downwards. The RPA, at r²SCAN's structures, differed from 113 full shells' barriers by a mean of 4%, and VASP's r²SCAN from 14 barriers by 1%. In cells four times as large, 9 barriers at charge +1 moved by a mean of 1.4%, and 3 other saddles weren't found again. Real films have rarer and deeper traps, and other defects, than a few small cells do.", "film_alone": {"atoms_in_a_cell": {"Ga": 42, "O": 63}, "density_g_per_cm3": 5.33, "r²SCAN_permittivity_at_Γ_as_a_median_of_three_cells": {"static": 11.27, "optical": 3.47}, "gap_at_Γ_eV": {"r²SCAN": 2.6, "r²SCAN+rVV10": 2.55, "PBEsol": 1.95, "HSE06": 3.78, "DD-PBE0": 4.93}}, "definitions": "A cell's barrier is the highest top on the lowest chain of hops found that takes the guest from its lowest site to a site at least 10 Å away, and counts from the lowest site. The search, in r²SCAN, pulled the guest from the low sites in many directions, ran elastic bands between some of them, converged the saddles that mattered, and relaxed to both sides of each. The other methods were run only at the first site and r²SCAN's one or two highest tops, so they can miss their own highest. It's that atom's own barrier, with no field and no other defect. The charge is the whole cell's, and the barrier has no correction for its images. The film's strain energy is that of its atoms as they stand, with the guest taken away, over the untouched film. Its lasting change compares the last site with the first, each emptied and relaxed. Two of the film's atoms count as bonded up to 0.33 Å over their covalent radii's sum, unless both are Si, Ge, B or P and they share two or more N, O or C neighbours. A bond is listed as broken or made only if their distance also changes by over 0.5 Å, and a metal's contacts with metals, Si or Ge aren't listed.", "this_charge's_mean_energy_over_the_stablest_at_mid-gap_eV": {"r²SCAN": 0.0, "HSE06": 0.0}, "mean_barrier_eV": {"PBEsol": 5.88, "HSE06": 6.18, "DD-PBE0": 6.19}, "methods_spread_percent_of_r²SCAN's": 7, "methods_agree_on_the_cells'_order": true, "rates": {"about": "log₁₀ of the rate a second of such a move, from each method's mean barrier, with an assumed prefactor of 10¹³ a second, no field, and the film and the charge unchanged. An error of 0.2 eV is 1.5 powers of ten at 400 °C.", "100 °C": {"r²SCAN": -72.5, "r²SCAN+rVV10": -72.5, "PBEsol": -66.4, "HSE06": -70.5, "DD-PBE0": -70.6, "r²SCAN's_slowest_and_fastest_cells": [-74.7, -70.1]}, "400 °C": {"r²SCAN": -34.4, "r²SCAN+rVV10": -34.4, "PBEsol": -31.0, "HSE06": -33.3, "DD-PBE0": -33.3, "r²SCAN's_slowest_and_fastest_cells": [-35.6, -33.1]}}, "by_cell": {"cell 1": {"search": "9 paths that a learned potential proposed, 179 pulls and 7 bands met 94 sites and 38 converged saddles, in 10,539 force calls, of which the last 4,886 gained little or nothing.", "barrier_eV": {"r²SCAN": 6.16, "r²SCAN+rVV10": 6.15, "PBEsol": 5.67, "HSE06": 6.06, "DD-PBE0": 6.07}, "r²SCAN": {"lowest_site": {"film's_bonds_changed": "none", "neighbours_Å": "O 2.79, O 2.82, O 2.89, O 2.99, O 3.00, O 3.03, O 3.15, O 3.25, O 3.67", "guest's_Bader_charge_e": 0.85, "cell's_moment_μB": 0, "highest_filled_level": {"over_the_film's_valence_edge_eV": -0.29, "share_on_the_guest": 0.03}, "film's_strain_energy_eV": 0.47, "atoms_within_3.6_Å_of_the_guest_xyz": "O -2.49 -0.45 -1.18; O 1.73 -2.22 0.21; O 0.85 -1.42 -2.37; O 0.96 2.44 1.44; O 2.05 -0.07 2.19; O 1.22 2.29 -1.57; O -2.39 1.28 1.61; O -0.70 0.41 3.15; Ga -3.19 0.76 -0.04; Ga 2.44 -1.72 -1.44; Ga -0.68 2.20 2.44; Ga 0.74 -0.63 3.34; Ga -2.89 -2.06 -0.46"}, "highest_top": {"distance_from_the_lowest_site_Å": 3.9, "film's_bonds_changed_since_then": {"broken": {"Ga–O": 7}, "made": {"Ga–O": 2}}, "neighbours_Å": "O 2.56, O 2.60, O 2.67, O 2.82, O 2.86, O 2.96, Ga 3.00, O 3.01, O 3.20, O 3.33", "guest's_Bader_charge_e": 0.81, "cell's_moment_μB": 0, "film's_strain_energy_eV": 4.74, "atoms_within_3.6_Å_of_the_guest_xyz": "O -0.26 2.47 -0.65; O 1.53 -1.48 -1.48; O 0.71 1.51 2.08; O -1.12 -2.38 1.01; O -2.19 0.61 1.74; O -0.67 0.42 -2.86; Ga -2.40 -1.13 1.39; O 1.51 -1.92 1.75; Ga 1.88 -2.46 0.08; Ga -0.82 0.89 2.87; Ga 0.09 -1.36 -2.82; O -1.11 -2.32 -1.89; O 2.29 1.29 -2.04; Ga 0.73 3.10 0.95; Ga -2.39 0.91 -2.21; Ga 1.03 2.65 -1.99; O -0.50 -0.87 3.32; Ga 2.96 -0.42 -1.91; O -3.22 -0.51 -1.42"}, "hops": [{"top_eV": 5.78, "neighbours_at_the_top_Å": "O 2.53, O 2.54, O 2.81, O 2.84, Ga 2.94, O 3.06, O 3.24, O 3.40", "next_site_eV": 3.68, "neighbours_there_Å": "O 2.74, O 2.87, O 2.92, O 3.01, Ga 3.01, O 3.08, O 3.12, O 3.21, O 3.54, O 3.59", "guest_moves_Å": 2.8, "film's_largest_move_Å": 3.4, "lesser_sites_passed": 1}, {"top_eV": 6.16, "neighbours_at_the_top_Å": "O 2.56, O 2.60, O 2.67, O 2.82, O 2.86, O 2.96, Ga 3.00, O 3.01, O 3.20, O 3.33", "next_site_eV": 1.08, "neighbours_there_Å": "O 2.63, O 2.84, O 2.87, O 2.92, O 2.92, O 3.08, O 3.14, O 3.31", "guest_moves_Å": 5.7, "film's_largest_move_Å": 3.3, "lesser_sites_passed": 2}, {"top_eV": 3.18, "neighbours_at_the_top_Å": "O 2.40, O 2.75, O 2.89, O 2.96, O 2.99, O 3.01, Ga 3.06, O 3.15, O 3.29, O 3.65", "next_site_eV": 0.13, "neighbours_there_Å": "O 2.88, O 2.88, O 2.94, O 3.02, O 3.04, O 3.04, O 3.22, O 3.23, O 3.23", "guest_moves_Å": 5.5, "film's_largest_move_Å": 0.7, "lesser_sites_passed": 1}], "film's_bonds_changed_at_the_end": {"broken": {"Ga–O": 3}, "made": {"Ga–O": 3}}, "lasting_change_in_the_film_eV": 0.14}}, "cell 2": {"search": "9 paths that a learned potential proposed, 251 pulls and 16 bands met 159 sites and 49 converged saddles, in 18,013 force calls, of which the last 1,230 gained little or nothing.", "barrier_eV": {"r²SCAN+rVV10": 6.51, "PBEsol": 6.09, "HSE06": 6.31, "DD-PBE0": 6.3}, "r²SCAN": {"lowest_site": {"film's_bonds_changed": {"broken": {"Ga–O": 19}, "made": {"Ga–O": 20}}, "neighbours_Å": "O 2.83, O 2.99, O 3.08, O 3.20, O 3.24, O 3.25, O 3.38, O 3.50", "guest's_Bader_charge_e": 0.88, "cell's_moment_μB": 0, "film's_strain_energy_eV": 1.1, "atoms_within_3.6_Å_of_the_guest_xyz": "O -2.30 -1.33 0.96; O 2.37 1.78 -0.40; O 0.55 1.23 -2.78; O -1.45 -0.80 -2.73; O 1.22 0.30 2.99; O -0.30 -3.12 -0.89; Ga -1.69 -2.88 0.29; O -1.94 0.96 2.60; O 1.19 2.88 1.58; Ga 2.30 1.57 -2.24"}, "highest_top": {"distance_from_the_lowest_site_Å": 3.0, "film's_bonds_changed_since_then": {"broken": {"Ga–O": 30}, "made": {"Ga–O": 27}}, "neighbours_Å": "O 2.60, O 2.61, O 2.82, O 2.82, O 2.86, O 2.88, O 3.19, O 3.43, O 3.56, O 3.67", "guest's_Bader_charge_e": 0.83, "cell's_moment_μB": 0, "film's_strain_energy_eV": 5.94, "atoms_within_3.6_Å_of_the_guest_xyz": "O 1.20 0.55 2.24; O -1.67 -1.61 -1.20; O 1.30 -2.18 -1.23; O -0.34 1.12 -2.57; O -0.10 2.84 0.25; O 0.52 -2.40 1.52; Ga 1.07 2.31 1.58; Ga -0.28 -2.03 -2.35; O -3.03 1.00 0.00; Ga -0.53 2.76 -1.63; Ga -3.12 -0.42 -1.36; O 2.80 0.04 -1.98; Ga 0.46 -3.43 0.02; O -1.62 1.56 2.77"}, "hops": [{"top_eV": 4.51, "top_is": "the highest point of a pull or a band, as no saddle converged", "neighbours_at_the_top_Å": "O 2.59, O 2.76, O 2.87, O 2.89, O 3.04, O 3.11, O 3.32", "next_site_eV": 3.89, "neighbours_there_Å": "O 2.77, O 2.79, O 2.87, O 2.90, O 3.01, O 3.13, O 3.17, O 3.30, O 3.60, O 3.62", "guest_moves_Å": 1.6, "film's_largest_move_Å": 2.9, "lesser_sites_passed": 6}, {"top_eV": 5.52, "top_is": "the highest point of a pull or a band, as no saddle converged", "neighbours_at_the_top_Å": "O 2.56, Ga 2.78, O 2.81, O 2.83, O 2.88, O 2.90, O 3.17, O 3.25, O 3.58, O 3.65", "next_site_eV": 4.03, "neighbours_there_Å": "O 2.65, O 2.86, O 2.91, O 2.99, O 3.06, Ga 3.07, O 3.14, O 3.15, O 3.16, O 3.28, O 3.40", "guest_moves_Å": 0.9, "film's_largest_move_Å": 1.4}, {"neighbours_at_the_top_Å": "O 2.60, O 2.61, O 2.82, O 2.82, O 2.86, O 2.88, O 3.19, O 3.43, O 3.56, O 3.67", "next_site_eV": 1.04, "neighbours_there_Å": "O 2.72, O 2.89, O 2.91, Ga 3.10, O 3.14, O 3.20, O 3.26, O 3.27, Ga 3.33, O 3.39, O 3.59", "guest_moves_Å": 6.1, "film's_largest_move_Å": 2.4, "lesser_sites_passed": 1}, {"top_eV": 1.6, "neighbours_at_the_top_Å": "O 2.65, O 2.72, O 2.91, O 2.97, O 2.98, O 3.11, O 3.33", "next_site_eV": 0.83, "neighbours_there_Å": "O 2.62, O 2.80, O 2.89, O 3.03, Ga 3.05, O 3.06, O 3.06, O 3.14, O 3.44", "guest_moves_Å": 0.5, "film's_largest_move_Å": 1.9}, {"top_eV": 6.27, "top_is": "the highest point of a pull or a band, as no saddle converged", "neighbours_at_the_top_Å": "O 2.47, O 2.62, O 2.72, O 2.73, Ga 2.76, O 2.81, O 3.10, O 3.35, O 3.41", "next_site_eV": 2.27, "neighbours_there_Å": "O 2.80, O 2.85, O 2.85, O 2.91, O 2.92, O 2.95, Ga 3.10, Ga 3.14, O 3.38, O 3.43, O 3.48", "guest_moves_Å": 1.8, "film's_largest_move_Å": 1.8}, {"top_eV": 6.14, "neighbours_at_the_top_Å": "O 2.54, O 2.59, O 2.73, O 2.79, O 2.86, O 2.90, O 2.98", "next_site_eV": 1.94, "neighbours_there_Å": "O 2.62, O 2.87, O 2.92, O 2.97, O 2.98, O 2.98, Ga 2.99, O 3.05, O 3.07, O 3.15, O 3.28", "guest_moves_Å": 6.5, "film's_largest_move_Å": 2.3, "lesser_sites_passed": 2}], "film's_bonds_changed_at_the_end": {"broken": {"Ga–O": 24}, "made": {"Ga–O": 28}}, "lasting_change_in_the_film_eV": 0.29}}}, "doubts": ["Some of these results are doubtful; see the notes after them."], "notes_on_the_results": {"doubts": ["In cell 1 the guest leaves the film damaged, so a lower way probably exists, which may be a collective one.", "The search in cell 2 was still finding lower chains or sites near its end."]}, "run_times": ["further relaxations at one charge, in r²SCAN at the searches' cutoff, in our DFT code, 2 runs (106 atoms): 50 to 55 s each on one H100.", "a stretch of the search for hops, in r²SCAN at the searches' cutoff, in our DFT code, 5 runs (106 atoms): 304 to 623 s each on one H100.", "searches for saddles and their ends with a learned potential, and not DFT, 4 runs (106 atoms): 257 to 487 s each on one shared H100.", "saddles from proposed paths, in r²SCAN at the searches' cutoff, in our DFT code, 2 runs (106 atoms): 185 to 226 s each on one H100.", "single points in r²SCAN, with the search for lower states, in our DFT code, 7 runs (105 to 106 atoms): 110 to 348 s each on 8 vCPUs (AMD EPYC 9755).", "single points in r²SCAN, then r²SCAN+rVV10, then PBEsol, with the search for lower states, in our DFT code, 4 runs (106 atoms): 79 to 162 s each on 8 vCPUs (AMD EPYC 9755).", "single points in HSE06, then DD-PBE0, with the search for lower states, in our DFT code, 4 runs (106 atoms): 14 to 20 s each on one H100.", "relaxations of the film with the guest taken out, in r²SCAN at the searches' cutoff, in our DFT code, 2 runs (105 atoms): 250 to 312 s each on 4 vCPUs (AMD EPYC 9755).", "bands that could complete a lower chain, in r²SCAN at the searches' cutoff, in our DFT code (106 atoms): 42 s on one H100."]}